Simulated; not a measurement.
{"series": "The size of Sb on a site of Al in metals", "what_changes": "the host", "about": "These values are gathered from the members' own records, and the series may have further members that aren't given here. A pair of members is compared in the methods that have both. The methods disagree on it if two put it in opposite orders, each by more than any stated margin, and it's otherwise too close to tell if one is within that margin. Signs are counted likewise. A percentage is null where the mean size is within the margin. Agreement between methods doesn't show that they're right.", "quantities": [{"quantity": "the relaxation volume, in Å³", "methods_and_checks": ["Plane-wave PAW DFT, from supercells' stresses, with each method on its own lattice. On about 4×4×4 k-points the main method (PBEsol, or RPBE in Fe, Co and Ni) missed 63 measured volumes of solutes and vacancies in elemental metals by just over 25% of their mean size on average, with every clear sign right, which narrowly fails a mark that was set beforehand. It was worst in iron and for both vacancies that were checked, whose contractions came out about twice the measured ones. No compound was checked. The series' departures from straight lines depend on the k-mesh, and are unsure."], "members": [{"member": "B2 NiAl", "PBEsol": 7.7, "r²SCAN": 7.9, "RPBE": 8.5}, {"member": "B2 RuAl", "PBEsol": 6.0, "r²SCAN": 6.2, "RPBE": 6.4}, {"member": "L1₂ Al3Sc", "PBEsol": 7.7, "r²SCAN": 7.8, "RPBE": 9.4}, {"member": "θ-phase CuAl2", "PBEsol": 9.1, "r²SCAN": 9.9, "RPBE": 10.1}], "agreement": {"margin": 0.7, "all methods": {"on_each_member's_sign": {"agree": 4, "disagree": 0}, "on_each_pair's_order": {"agree": 4, "disagree": 0, "too_close_to_tell": 2}}, "r²SCAN against PBEsol": {"on_each_member's_sign": {"agree": 4, "disagree": 0}, "on_each_pair's_order": {"agree": 5, "disagree": 0, "too_close_to_tell": 1}, "mean_difference": 0.325, "mean_absolute_difference_as_percent_of_the_mean_size": 4.3, "mean_absolute_difference_in_changes_between_members_as_percent_of_their_mean_size": 22.6}, "RPBE against PBEsol": {"on_each_member's_sign": {"agree": 4, "disagree": 0}, "on_each_pair's_order": {"agree": 4, "disagree": 0, "too_close_to_tell": 2}, "mean_difference": 0.975, "mean_absolute_difference_as_percent_of_the_mean_size": 12.8, "mean_absolute_difference_in_changes_between_members_as_percent_of_their_mean_size": 44.1}}}]}